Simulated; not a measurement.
{"formula": "Cs4CuGe2O7", "space_group": "P-1", "property": "orbital make-up of the electronic states", "method": {"name": "r²SCAN+U (U = 3 eV on Cu), with Löwdin's projections of the states", "program": "our DFT code", "known_error": "In our tests on eleven compounds of Cr to Ni, VASP's U, which acts on other orbitals than our DFT code's, gave the d states 1 to 9 points more of the valence edge, in one made the lowest empty state another band's, and moved the d states' centre up by up to 0.4 eV and the anion's p down by up to 0.6 in the five where those were compared, while another choice of orbitals often changes a share by 10 to 60% of itself."}, "notes": ["Our DFT code projects the states on free atoms' orbitals, made orthogonal by Löwdin's method, and our own script averages over energy, so counts and shares are approximate.", "A shell's centre is the mean energy of the middle 80% of its filled states, over all its element's atoms, and its marks are the means around their 10% and 90% points. Its count includes its share of the bonds, so a formally empty shell has one too.", "What a shell has below the lowest energy that is counted, as in the 2s bands of N, O and F, is left out, so its count can be short.", "Energies are from the valence-band top, and states are counted down to −12 eV, or −17 for Cs 5p and Ge 4s. A shell may have gaps between its marks, so its centre is a mean and needn't be a level. Weight in a distant band can pull a mark far out, and the centre too.", "The U lowers the filled states of the shell that it acts on and raises the empty ones, so these figures depend on its size.", "The shares of the highest filled and the lowest empty state are means over any states that are degenerate with them. Those within 0.3 eV can differ, since a flatter band nearby can outweigh that state.", "The rest of the states lies in shells that aren't named, such as most elements' outer s, or in no orbital, as between the atoms. Most metals' empty p shells aren't projected on, so their neighbours' counts and shares take in part of that weight.", "The empty d shell of Cs isn't projected on, so the other atoms' shares take in part of that weight.", "These states are calculated without spin–orbit coupling, which would split Cs 5p.", "The remaining notes are on the crystal's structure and ground state.", "In our tests on ten oxides and oxychlorides of divalent Cu, the gap in r²SCAN with a U missed measured ones by 0.4 eV on average, and was from 1.0 too narrow to 0.4 too wide.", "r²SCAN+U can choose the wrong magnetic order, or give one to a crystal that really has none."], "caution": "The crystal's structure or ground state is in some doubt; see the notes after the results.", "values": {"filled_shells": {"Cs 5p": {"electrons_per_atom": 5.9, "centre_eV": -7.51, "lower_mark_eV": -8.0, "upper_mark_eV": -6.7}, "Cu 3d": {"electrons_per_atom": 9.2, "centre_eV": -3.52, "lower_mark_eV": -5.3, "upper_mark_eV": -1.8}, "Ge 4s": {"electrons_per_atom": 0.5, "centre_eV": -6.88, "lower_mark_eV": -8.4, "upper_mark_eV": -4.2}, "Ge 4p": {"electrons_per_atom": 1.0, "centre_eV": -4.03, "lower_mark_eV": -7.4, "upper_mark_eV": -2.0}, "O 2p": {"electrons_per_atom": 5.1, "centre_eV": -2.24, "lower_mark_eV": -5.4, "upper_mark_eV": -0.9}}, "shares_within_0.3_eV_of_the_valence_band_top_percent": {"O 2p": 76, "Cu 3d": 19, "Ge 4p": 1, "the rest": 4}, "shares_within_0.3_eV_of_the_conduction_band_bottom_percent": {"Cu 3d": 58, "O 2p": 35, "Ge 4p": 2, "the rest": 6}, "shares_of_the_highest_filled_state_percent": {"O 2p": 76, "Cu 3d": 19, "Ge 4p": 1, "the rest": 4}, "shares_of_the_lowest_empty_state_percent": {"Cu 3d": 58, "O 2p": 34, "Ge 4p": 2, "the rest": 6}}, "structure": {"cell": {"a": 6.6, "b": 7.636, "c": 7.675, "alpha": 115.5, "beta": 108.56, "gamma": 99.89}, "sites": [["Cs", "2i", 0.1801, 0.7726, 0.4081], ["Cs", "2i", 0.4504, 0.7288, 0.9595], ["Cu", "1a", 0, 0, 0], ["Ge", "2i", 0.2757, 0.2706, 0.4162], ["O", "1h", 0.5, 0.5, 0.5], ["O", "2i", 0.0091, 0.2505, 0.2426], ["O", "2i", 0.2958, 0.2619, 0.6408], ["O", "2i", 0.3, 0.0547, 0.217]], "relaxed_in": "r²SCAN+U (U = 3 eV on Cu)", "starting_structure": "a calculated one from the Open Quantum Materials Database"}, "ground_state": {"method": "r²SCAN+U", "program": "our DFT code", "energy_above_hull_meV_per_atom": 8, "magnetic_order": "antiferromagnetic", "kind_of_order_is_decided_in_this_method": false}, "notes_on_the_results": {"notes": ["The highest energy at which Cs 5p holds most of the states is −6.76 eV, and the next band begins 0.60 eV above that.", "The remaining notes are on the crystal's structure and ground state.", "The magnetic order is undecided, since the lowest states are too close to rank with confidence.", "The gap depends on the order: in r²SCAN+U and on the same k-points, another state, with a net moment of 1.0 μB per formula unit, has a gap that is 0.11 eV narrower.", "The electrons with a U may settle in several states, and this is the lowest that a search found in this cell."]}, "run_times": {"this_property": ["Our DFT code, r²SCAN+U single point with density of states (28 atoms, 48 k-points, 360-point k-mesh for the density of states, spin-polarised): 4.0 min on 16 vCPUs (Intel Xeon)."]}}